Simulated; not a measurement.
{"material": "amorphous Co₇₁B₂₂Zr₇", "nominal_atomic_percent": {"B": 22.0, "Co": 71.0, "Zr": 7.0}, "how_its_cells_were_made": "The learned potential PET-OMat-S 1.0 cooled 4 melts of about 100 atoms (starting temperature 2500 to 2800 K) at 70 to 76 K/ps, with its pressure corrected to DFT's, to 45% of their starting temperature, and then to 300 K in a few ps. VASP, in r²SCAN at one k-point, with collinear spin from a ferromagnetic start, then relaxed each glass's atoms and volume at 0 K. So fast a quench leaves more disorder than a real glass has, and the composition may really crystallise or unmix.", "cell": "Number 4 of 4. One cell's values scatter about the glass's.", "atoms_in_the_cell": {"B": 22, "Co": 72, "Zr": 7}, "structure": {"method": "A learned potential's quench, relaxed in r²SCAN by VASP.", "cubic_cell_side_angstrom": 10.167, "positions_angstrom": {"B": [[4.65, 0.01, 6.65], [6.95, 1.9, 1.66], [10.01, 3.26, 7.8], [2.66, 7.62, 2.62], [9.31, 2.2, 6.59], [3.69, 0.24, 3.86], [6.88, 3.85, 7.19], [7.39, 9.41, 4.61], [2.54, 5.86, 7.58], [9.7, 10.09, 9.4], [8.49, 6.93, 3.14], [5.68, 7.36, 7.33], [10.03, 8.42, 9.54], [3.28, 8.75, 9.41], [1.77, 0.62, 7.39], [5.52, 7.36, 9.77], [8.62, 4.88, 0.72], [5.14, 6.41, 4.55], [3.78, 3.55, 10.06], [2.14, 2.57, 5.18], [0.72, 7.82, 4.97], [6.4, 9.4, 3.12]], "Co": [[0.09, 1.37, 8.23], [1.67, 1.36, 3.57], [6.31, 0.91, 7.37], [5.96, 5.43, 7.98], [8.82, 7.99, 5.1], [3.88, 2.24, 3.58], [4.45, 4.52, 4.16], [7.69, 1.05, 3.56], [3.72, 7.4, 0.77], [6.19, 2.8, 3.6], [3.98, 6.95, 8.48], [0.03, 9.8, 4.21], [0.88, 3.4, 1.76], [2.9, 9.13, 7.39], [3.07, 0.8, 5.72], [1.49, 9.67, 9.31], [7.18, 3.52, 0.11], [2.09, 3.98, 3.69], [6.49, 4.91, 5.45], [8.52, 5.67, 4.68], [2.21, 7.25, 6.2], [1.78, 3.27, 9.58], [5.2, 0.74, 2.28], [8.53, 1.31, 0.08], [5.02, 5.29, 0.08], [5.2, 2.82, 1.11], [9.76, 1.06, 2.41], [10.08, 6.35, 6.54], [0.83, 4.91, 8.1], [6.24, 1.12, 9.78], [4.49, 8.64, 3.18], [5.08, 9.32, 0.49], [2.32, 8.93, 4.36], [5.11, 9.08, 8.28], [8.32, 4.77, 8.61], [6.79, 8.83, 6.44], [4.33, 5.9, 6.31], [8.93, 7.13, 1.1], [1.93, 2.68, 7.22], [3.04, 6.45, 4.23], [7.72, 6.68, 6.91], [0.36, 5.4, 0.23], [4.51, 8.27, 5.66], [2.62, 5.49, 10.01], [4.68, 6.39, 2.55], [6.64, 7.5, 4.04], [5.54, 0.38, 4.83], [5.52, 3.14, 8.73], [6.46, 7.74, 1.57], [8.59, 3.05, 1.92], [1.27, 7.6, 0.71], [0.46, 7.73, 2.96], [2.91, 2.19, 1.33], [9.82, 9.4, 1.09], [7.26, 2.52, 5.64], [9.66, 5.3, 2.5], [7.18, 6.2, 10.01], [1.56, 7.31, 8.61], [9.36, 6.74, 8.82], [7.29, 10.06, 1.37], [1.88, 5.82, 2.15], [7.9, 2.37, 8.13], [3.57, 4.31, 8.18], [0.65, 1.17, 5.82], [8.38, 0.49, 5.95], [0.82, 1.39, 0.46], [9.63, 3.3, 9.85], [8.8, 4.24, 6.48], [8.42, 8.86, 2.89], [0.72, 5.8, 4.45], [2.34, 4.65, 5.9], [3.66, 4.37, 1.91]], "Zr": [[4.63, 2.85, 6.17], [2.49, 9.82, 1.65], [3.63, 1.21, 8.96], [7.56, 8.83, 9.1], [0.06, 8.97, 7.1], [6.83, 5.03, 2.52], [9.7, 3.07, 4.29]]}}, "density": {"method": "The volume that VASP's r²SCAN gave after the learned potential's quench.", "known_error": "Against 31 measured amorphous metals it was 3% high on average, and its root-mean-square error in a change was 9%.", "g_per_cm3": 8.09}}